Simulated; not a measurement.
{"formula": "K2Se5", "space_group": "P2_12_12_1", "property": "spin–orbit splittings at the band edges", "method": {"name": "r²SCAN with spin–orbit coupling", "program": "dft", "known_error": "In our tests on 11 semiconductors with no atom heavier than tellurium, r²SCAN's split-off energies were typically 5% under the measured ones (in Carrier and Wei, arXiv:cond-mat/0403409), while its gaps are usually too narrow, and its spin splittings have had only one test against measurement (Sakano et al., arXiv:1205.3005)."}, "notes": ["The bands, and so the gap, were made self-consistent with spin–orbit coupling, with no atom moved.", "Coordinates of k are in the reciprocal axes of the conventional cell."], "caution": "The crystal's structure or ground state is in some doubt; see the notes after the results.", "structure": {"cell": {"a": 6.629, "b": 6.959, "c": 17.602}, "sites": [["K", "4a", 0.0936, 0.2427, 0.16], ["K", "4a", 0.1161, 0.414, 0.5071], ["Se", "4a", 0.0341, 0.6218, 0.7929], ["Se", "4a", 0.0815, 0.7452, 0.1651], ["Se", "4a", 0.0818, 0.3541, 0.875], ["Se", "4a", 0.098, 0.923, 0.5136], ["Se", "4a", 0.2442, 0.8631, 0.8479]], "relaxed_in": "r²SCAN+rVV10", "starting_structure": "a calculated one from the Materials Project"}, "values": {"r²SCAN_gap_without_the_coupling_eV": 1.05, "r²SCAN_gap_with_the_coupling_eV": 1.02, "valence_top_at": "near k = (0, 0.42, 0)", "conduction_bottom_at": "near k = (0, 0.25, 0)", "valence_spin_splitting_meV": 29, "valence_spin_splitting_coefficient_α_eV_Å": 0.19, "conduction_spin_splitting_meV": 21}, "ground_state": {"method": "r²SCAN+rVV10", "program": "dft", "energy_above_hull_meV_per_atom": 8, "magnetic_order": "none"}, "notes_on_the_results": {"notes": ["Without the coupling, neither edge is a threefold level that lies clear of the other bands, so no split-off energy is given.", "Spins at the valence edge: the band's two branches lie 29 meV apart. The edge lies 0.075 Å⁻¹ from the zone-boundary point k = (0, 0.5, 0), where time reversal makes them meet, and 3.8 meV higher than the band there. Near that point they part by 2αk, with a linear coefficient α of 0.19 eV Å along [0 1 0] and next to nothing across it. The spins keep mostly to one axis, along [0 1 0]. Their component along it makes up 100% of their squared length, with each direction of k weighted by its splitting squared. Rashba's pattern makes up 0% of the spins' squared length, with the same weights.", "Spins at the conduction edge: the band's two branches lie 21 meV apart, with their spins along [0 1 0]. The edge is a valley away from the k-points at which time reversal makes them meet, so it has no linear coefficient. Of such points the band comes nearest to the edge at Γ, 106 meV higher, near which its branches part by 2αk, with α of 0.15 eV Å across [0 0 1] and 0.06 along it.", "The remaining notes are on the crystal's structure and ground state.", "The crystal lies 8 meV per atom above another structure of this formula, one from Alexandria in space group C2/m.", "At its size, the gap in r²SCAN+rVV10 is typically 20 to 40% too narrow, by our tests, and can be under half the real one."]}, "run_times": {"this_property": ["r²SCAN single point, 2 runs (28 atoms): 49 s (12 k-points) and 1.9 min (60 k-points) on 4 vCPUs (Intel Xeon).", "r²SCAN single point with band energies, 2 runs (28 atoms, 12 k-points): 41 s (bands at 29 k-points) and 42 s (bands at 33 k-points) on 16 vCPUs.", "r²SCAN+SOC single point with band energies (28 atoms, 12 k-points, with a search for the band edges over many further k-points): 6.9 min on 16 vCPUs (Intel Xeon).", "Together these used 2.4 vCPU-hours."]}}